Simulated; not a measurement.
{"fragment": "SiCl4", "formula": "SiCl4", "covered_by": "(Cp)*, 6 in the cell, or 3.6 a nm²", "abbreviations": {"Cp": "cyclopentadienyl, C5H5"}, "face": "tetragonal MoSi₂(112)", "about": "Part of a network of reactions for the thermal atomic layer deposition of MoSi2 on itself. The slab was cut from the crystal at rev-vdW-DF2's lattice (a = 3.215, c = 7.867 Å), and is 8.3 Å thick, with its lowest 57% of atoms held and Si outermost. In rev-vdW-DF2 it had the lowest surface energy of 19 endings of 9 low-index faces that aren't polar, each in its smallest cell, at chemical potentials midway between those of the film's equilibria with its two neighbouring solids. In rev-vdW-DF2's tests of this slab with Cl, CO and an adatom, a finer k-mesh than the energies' moved an energy of adsorption by up to 0.02 eV (1.8%), a wider cell (where the site was the same) by 0.03 eV (2.3%), and more held layers by 0.09 eV (7.4%), where the percentages are of those energies' mean size. Its outer atoms shift off their symmetric places, in patterns that lie within 0.02 eV a cell of one another. The film is taken to be this form of the crystal, though it may grow in another, or be amorphous.", "method": "Plane-wave PAW DFT in our DFT code. rev-vdW-DF2 made the structures and vibrations, from starts that learned potentials proposed, and r²SCAN+rVV10, optB88-vdW and RPBE are single points on those structures. optB88-vdW is close kin to rev-vdW-DF2, so their agreement shows little. RPBE has no dispersion, so it binds large fragments too weakly, to the slab and to each other. A star marks what is adsorbed. Energies are electronic, with no zero-point energy unless they say so. PET-MAD ran with D3 dispersion. The slab is Mo32Si80, with its lowest 64 atoms held, in a cell of 1.65 nm² by 32.5 Å, with a dipole correction. Its k-mesh is 2×2 shifted for structures and 2×2 shifted for energies, which are extrapolated from a Gaussian smearing of 0.2 eV. Each energy had a search for lower electronic states. rev-vdW-DF2's also tested for a magnet, and the other methods have spin only where it found one. In a bond or a structure the slab's atoms are marked (s) and the layer's (l), and z is from the slab's highest atom under the layer alone. Atoms count as bonded within 1.22 times the sum of their covalent radii plus 0.1 Å, and hollows of different stacking aren't told apart. Wavenumbers are with the slab held still, so by the reduced mass the stretch of a bond to one of its atoms is too low, by up to about half where that atom is much the lighter. The layer is held still too, so the stretch of a heavy atom's bond to one of its light atoms can be several times too low. The layer's copies are spectators, and whatever the equation names is added to them. Every structure has that same count, which stay whole on the slab but are arranged anew, and its energy is taken against the layer alone, as its own search arranged it, which needn't be the lowest way. What is added can squeeze the spectators into the rest of a small cell, which can cost more than on a wide face at this coverage. Only a metal atom that is added, bare or in a complex, may bond to spectators, and not if one of its ligands is their like. Any other bond to one counts as another species, and so as another step. Whether such a layer would form, or last at a process's temperature, isn't tested here.", "the_layer_alone_in_rev-vdW-DF2": {"copies_by_their_bonds": {"C to 1 Si": 6}}, "known_errors": ["Against 9 binding energies of H, O and small molecules on Ru, Rh and Ir, derived from measurements, the mean absolute error was 0.33 eV (29% of the mean size) in rev-vdW-DF2, 0.49 (43%) in r²SCAN+rVV10, 0.33 (29%) in optB88-vdW and 0.29 (25%) in RPBE. In rev-vdW-DF2, all of them were too strong. RPBE's error is mostly that of NH₃ and two alkanes, which it binds too weakly or not at all. In rev-vdW-DF2, 7 differences between them of over 0.2 eV (0.61 on average) were 25% off, and 100% had the right sign. So rev-vdW-DF2 missed our pass mark (0.2 eV and 25%, with differences under 50% off and 85% right in sign). Trends between faces are barely tested. No measured case had a halogen, a precursor or a large ligand, or was on Mo or a compound.", "That check is of clean faces. Among spectators only two values were checked, water's binding among O on Ru and CO's barrier to burning among O on Rh (with 0.44 of a layer, against the measured 0.5), and the mean absolute error was 0.18 eV (20% of the mean size) in rev-vdW-DF2, 0.33 (37%) in r²SCAN+rVV10, 0.18 (21%) in optB88-vdW and 0.27 (30%) in RPBE. These are too few for a pass.", "A lower arrangement may exist. A fragment that is no step's reactant has seldom had such a start.", "Of 161 random states and tops on covered faces, a search twice as long from another seed found one lower by over 0.1 eV for 29 (18%), by 1.12 eV at most, and only a higher one for 25. It found one for 1 of the 2 that had none.", "In 14 random cases with no spin in the narrower cells, VASP's r²SCAN+rVV10 gave the saddles' heights over their two ends within 0.008 eV of this program's on average (1.0% of their mean size), and 0.04 eV at worst."], "search": "The learned potential PET-MAD relaxed 56 starts, and then 32 changes to the lowest. The starts brought the free molecule down onto the layer or into a hole in it, or took its poses from the clean face, so a lower form may lie behind a barrier. Some were set aside, as one of the slab's atoms left its site (1 start). Another learned potential relaxed the lowest again. DFT relaxed 5 of the proposed structures.", "reaction": "SiCl4(g) → SiCl4*", "its_energy_eV": {"covered": {"rev-vdW-DF2": -0.37, "r²SCAN+rVV10": -0.4, "optB88-vdW": -0.52, "RPBE": 0.25, "range": "0.77 eV, 200% of their mean size (0.15 eV without RPBE)", "signs": "differ, but only by RPBE's"}, "clean": {"rev-vdW-DF2": -0.41, "r²SCAN+rVV10": -0.42, "optB88-vdW": -0.52, "RPBE": 0.23}}, "rise_from_the_clean_face_eV": {"rev-vdW-DF2": 0.04, "r²SCAN+rVV10": 0.03, "optB88-vdW": 0.0, "RPBE": 0.02, "range": "0.04 eV, of values near zero (0.04 eV without RPBE)", "signs": "too near zero to tell"}, "in_rev-vdW-DF2": {"bonded": "it lies clear of the slab", "bonded_on_the_clean_face": "no bond to the slab", "bonds_to_the_slab_Å": "none, and the nearest contact is 5.56 Å", "own_bonds_Å": {"Cl1–Si2": 2.04, "Si2–Cl3": 2.04, "Si2–Cl4": 2.03, "Si2–Cl5": 2.04}, "bader_charge_e": -0.01, "bader_charges_e": {"Cl1": -0.72, "Si2": 2.86, "Cl3": -0.72, "Cl4": -0.72, "Cl5": -0.72}, "work_function_eV": {"the_layer_alone": 4.54, "with_it": 4.54}, "wavenumbers_cm-1": "17 22 26 31 33 41 139 142 207 207 210 394 580 588 591", "to_the_nearest_spectators_Å": ["Cl1–H(l) 2.91", "Cl3–H(l) 3.16", "Cl1–C(l) 3.48"], "structure_Å": "Cl1 0.00 0.00 5.08; Si2 -1.29 1.20 6.11; Cl3 -3.19 0.87 5.46; Cl4 -0.79 3.15 5.81; Cl5 -1.17 0.77 8.10; H(l) -1.70 -1.24 3.07; H(l) -5.86 1.84 4.08; C(l) 1.95 -1.68 2.74"}, "notes": ["Some of the clean face's values are from a cell of another width."], "run_times": ["a search for a fragment's layers with the learned potential PET-MAD (212 atoms): 7,600 s on 16 vCPUs (AMD EPYC).", "anneals by molecular dynamics, and relaxations with a learned potential, and not DFT (172 atoms): 122 s on one shared H100.", "relaxations with a learned potential, and not DFT, 2 runs (172 to 177 atoms): 2 to 3 s each on one shared H100.", "rev-vdW-DF2 relaxation of a slab in our DFT code, 10 runs (172 to 177 atoms): 205 to 1,291 s each on 16 vCPUs (AMD EPYC, Intel Xeon).", "rev-vdW-DF2 single point on a slab in our DFT code, with a search for lower electronic states, 4 runs (172 to 177 atoms): 101 to 595 s each on 16 vCPUs (AMD EPYC, Intel Xeon).", "a search for a fragment's poses with the learned potential PET-MAD (117 atoms): 539 s on 16 vCPUs (Intel Xeon).", "a search for a fragment's poses among spectators with the learned potential PET-MAD (177 atoms): 1,161 s on 16 vCPUs (AMD EPYC).", "r²SCAN+rVV10 single point on a slab in our DFT code, with a search for lower electronic states, 2 runs (172 to 177 atoms): 141 to 275 s each on 16 vCPUs (AMD EPYC, Intel Xeon).", "optB88-vdW single point on a slab in our DFT code, with a search for lower electronic states, 2 runs (172 to 177 atoms): 84 to 319 s each on 16 vCPUs (Intel Xeon).", "RPBE single point on a slab in our DFT code, with a search for lower electronic states, 2 runs (172 to 177 atoms): 40 to 41 s each on 16 vCPUs (AMD EPYC).", "rev-vdW-DF2 force constants of an adsorbate by finite differences in our DFT code (177 atoms): 1,151 s on 16 vCPUs (Intel Xeon)."]}